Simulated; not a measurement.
{"formula": "Mn2TiO6", "space_group": "P-31m", "property": "relaxed structure and formation energy", "method": {"name": "r²SCAN+U (U = 1.7 eV on Mn and 1.4 eV on Ti)", "program": "dft", "known_error": "On oxides and halides with a U in our tests, it missed measured formation enthalpies by 0.03 eV per atom and volumes by 1% on average. Its competing phases and elements may have used any of our builds. Put on one zero, their energies agreed within 0.13 meV per atom in nine of ten, but about one magnetic run in fifty ended in another state."}, "notes": ["A learned potential took the relaxation's first steps, and DFT finished it. No distortion of lower symmetry was looked for, except any that an order of spins or orbitals brings, so the crystal may be unstable against one.", "The hull is built from a list of measured and predicted phases of these elements, in the same method. Most of those were relaxed by a learned potential and then loosely by DFT, which in a few left the potential's cell as it was.", "The energies of the metals with a U, and of O₂, F₂ and Cl₂, each have a shift that is fitted to measured formation enthalpies.", "The formation energy is relative to Mn's fitted energy, Ti's fitted energy and O₂'s fitted energy.", "Its gap is called direct or indirect in the zone of the magnetic cell, which is twice as large as the crystal's primitive cell and folds its bands.", "In our tests on oxides, the gap in r²SCAN with a U missed measured ones by 0.5 eV on average, and was about as often too wide as too narrow.", "r²SCAN+U can choose the wrong magnetic order, or give one to a crystal that really has none."], "values": {"formation_energy_eV_per_atom": -2.297, "energy_above_hull_meV_per_atom": 27, "band_gap_eV": 1.87, "gap_is_direct": false, "least_direct_gap_eV": 1.93, "density_g_per_cm3": 4.92, "volume_Å3_per_atom": 9.51, "magnetic_order": "antiferromagnetic", "kind_of_order_is_decided_in_this_method": true, "net_moment_μB_per_formula_unit": 0.0, "dimensions_of_bonding": 3, "is_polar": false, "nearest_neighbours_Å": {"Mn–O": 1.89, "Ti–O": 1.98}, "neighbours": {"Mn": "6 O at 1.89 Å [MnO₆ octahedron, angles 86 to 93°]", "Ti": "6 O at 1.98 Å [TiO₆ octahedron]", "O": "2 Mn at 1.89 Å and 1 Ti at 1.98 Å"}, "shortest_distances_of_other_pairs_Å": {"Mn–Mn": 2.76, "Mn–Ti": 3.51}, "lowest_mixture_of_other_formulas": [{"formula": "MnO2", "space_group": "P4_2/mnm", "share_of_atoms": 0.667, "formation_energy_eV_per_atom": -1.836, "structure_is_from": "the Materials Project"}, {"formula": "TiO2", "space_group": "I4_1/amd", "share_of_atoms": 0.333, "formation_energy_eV_per_atom": -3.301, "structure_is_from": "the Materials Project"}], "energy_above_that_mixture_meV_per_atom": 27}, "structure": {"cell": {"a": 4.78, "c": 4.326}, "sites": [["Mn", "2c", "1/3", "2/3", 0], ["Ti", "1b", 0, 0, 0.5], ["O", "6k", 0.3402, 0, 0.2388]], "relaxed_in": "r²SCAN+U (U = 1.7 eV on Mn and 1.4 eV on Ti)", "before_relaxation": {"source": "a calculated one from the Open Quantum Materials Database", "space_group": "P-31m", "cell": {"a": 4.824, "c": 4.301}, "sites": [["Mn", "2c", "1/3", "2/3", 0], ["Ti", "1b", 0, 0, 0.5], ["O", "6k", 0.3398, 0, 0.241]]}}, "notes_on_the_results": {"notes": ["Through its 6 O, Mn shares edges with 3 Mn, and corners with 6 Ti. Through its 6 O, Ti shares corners with 12 Mn.", "The TiO₂ in the mixture lies 8 meV per atom below its usual form, which is in space group P4_2/mnm (COD 9001681).", "Learned potentials relaxed some other structures of this formula and put them higher, and DFT didn't calculate them. The nearest are in space groups C2/m and Cmce, and are estimated to lie about 90 and 95 meV per atom higher.", "The relaxed crystal is itself among the listed phases, one from OQMD.", "Occupations of the d shells' natural orbitals, out of 1 for each spin, with U = 1.7 eV on Mn and 1.4 eV on Ti: Mn, majority 0.99 × 3, 0.47 × 2 and minority 0.33 × 2, 0.14, 0.13 × 2; Ti, 0.28 × 2, 0.18, 0.14 × 2 in both spins."]}, "run_times": {"relaxation_and_ground_state": ["The learned potential PET-OMat, first guess at the structure, which DFT may not use (9 atoms): 12 s on 4 vCPUs (AMD EPYC).", "r²SCAN+U single point, 14 runs: from 4 s (9 atoms, 80 k-points, light settings) to 20 s (18 atoms, 48 k-points, spin-polarised, light settings) on 4 vCPUs, summing to 2.1 min.", "r²SCAN+U relaxation, 2 runs (spin-polarised): 7 s (18 atoms, 75 k-points, 5 steps) and 12 s (9 atoms, 150 k-points, 7 steps) on 4 vCPUs.", "r²SCAN+U single point with band energies (18 atoms, 320 k-points, bands at 69 k-points, spin-polarised): 11 s on 16 vCPUs (AMD EPYC).", "r²SCAN+U single point with band energies, 2 runs (18 atoms, 320 k-points, spin-polarised): 16 s (bands at 34 k-points) and 20 s (bands at 12 k-points) on 4 vCPUs.", "Together these used 16 vCPU-minutes."]}}